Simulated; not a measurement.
{"formula": "CsTlNpF6", "space_group": "P312", "property": "magnetic ground state among collinear orders", "method": {"name": "r²SCAN", "program": "dft", "known_error": "On compounds of Ce, Yb and the actinides in our tests, it told rightly whether a magnet has a net moment or is an antiferromagnet in 29 of 41, and gave moments to 30 of 43 that have no magnetic order."}, "notes": ["The moments are spins alone, and a site's is that within a sphere whose radius is about 0.4 of its atom's shortest bond.", "A partly filled 5f shell has several states in r²SCAN, and a calculation can end in one that is up to 0.1 eV per atom above the lowest, with another gap and another ranking of the magnetic orders.", "The moments on neptunium are the spins alone, without the orbital moment, which opposes the spin and is usually as large or larger. The real moments on neptunium, and their order, may be quite different, or they may vanish.", "r²SCAN puts the filled 5f levels of neptunium too high and the empty ones too low, so the real gap may be much wider than r²SCAN's, as it was by 1.5 to 2 eV in our tests of three dioxides. The ground state leaves out spin–orbit coupling, which may narrow its gap."], "caution": "Some of these results are doubtful; see the notes after them.", "values": {"magnetic_order": "ferromagnetic", "kind_of_order_is_decided_in_this_method": false, "net_moment_μB_per_formula_unit": 3.0, "magnetisation_T": 0.15, "site_moments_μB": {"Np": 2.58}}, "structure": {"cell": {"a": 6.841, "c": 5.589}, "sites": [["Cs", "1a", 0, 0, 0], ["Tl", "1d", "1/3", "2/3", 0.5], ["Np", "1f", "2/3", "1/3", 0.5], ["F", "6l", 0.4032, 0.0636, 0.7116]], "relaxed_in": "r²SCAN", "starting_structure": "a calculated one from the Alexandria database"}, "ground_state": {"method": "r²SCAN", "program": "dft", "energy_above_hull_meV_per_atom": null}, "notes_on_the_results": {"notes": ["The lowest orders that were compared lie within 1 meV per magnetic atom of each other, so in this method the crystal would order only below about 10 K, if at all, unless other pairs of spins couple more strongly.", "The magnetic order is undecided, since the lowest states are too close to rank with confidence. One of them has opposed spins and no net moment, and the values are for another.", "This is the lowest state found from five collinear starts. With the full k-points, and relaxed only where that promised a gain, the best other state, in which the share of Np–Np pairs that are opposed is all at 5.59 Å and 2/3 at 6.84 Å, lies within 0.1 meV per Np of it.", "The f electrons can settle in several states here, and a plain start needn't reach the lowest. So after a first relaxation and search of the magnetic orders, the DFT code searched for it, on coarse settings and with no symmetry imposed. The r²SCAN structure and order were then found again, starting from that search's orbitals. A lower state may still exist, as in a larger cell. The starts and orders that this record tells of are the second search's. Each search of the orbitals was also tried with a negligible U, of 10⁻⁶ eV, which can change where it ends. The crystal isn't compared with competing phases, since their orbitals weren't searched in that way. The ground state wasn't run with spin–orbit coupling, since such a run can't be started from chosen orbitals here."]}}